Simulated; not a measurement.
{"formula": "La2Mg3Rh2", "space_group": "C2/m", "property": "plasma frequency and Fermi velocity", "method": {"name": "r²SCAN", "program": "The DFT code and BoltzTraP2 26.3.1", "known_error": "In our tests on 28 metals, its plasma frequencies missed the measured ones by 13% in the median and were mostly too high, most of all in the magnets Fe and FeSn, at 1.7 and 2.6 times the measured."}, "notes": ["BoltzTraP2 interpolated the bands from 1016 irreducible k-points. The sums over the Fermi surface are at 300 K, without spin–orbit coupling. The plasma frequency is Drude's, unscreened. All electrons are taken to have one mean free path λ, which isn't calculated. Correlations that make electrons heavier are left out."], "structure": {"cell": {"a": 10.589, "b": 4.188, "c": 7.836, "beta": 112.48}, "sites": [["La", "4i", 0.3517, 0, 0.2162], ["Mg", "2a", 0, 0, 0], ["Mg", "4i", 0.1397, 0, 0.4345], ["Rh", "4i", 0.3505, 0, 0.8059]], "relaxed_in": "r²SCAN", "starting_structure": "a calculated one from the Alexandria database"}, "values": {"plasma_frequency_eV": 3.1, "rms_fermi_velocity_1e5_m_per_s": 4.17, "resistivity_times_mean_free_path_1e-16_ohm_m2": 22.5, "lowest_plasma_frequency_eV": 2.79, "highest_plasma_frequency_eV": 3.42, "resistivity_times_mean_free_path_along_best_axis_1e-16_ohm_m2": 19.6, "resistivity_times_mean_free_path_along_worst_axis_1e-16_ohm_m2": 25.4}, "ground_state": {"method": "r²SCAN", "program": "dft", "energy_above_hull_meV_per_atom": 25, "magnetic_order": "none"}, "notes_on_the_results": {"notes": ["The plasma frequency is 3.42 eV along b, 3.04 at 3° from the normal to the bc plane and 2.79 at 3° from c, with a root mean square of 3.10. On their own k-mesh, these sums have 0.48 states per eV and atom at the Fermi level.", "The resistivity times λ is 19.6 × 10⁻¹⁶ Ω m² along b, 23.2 at 13° from the normal to the bc plane and 25.4 at 13° from c, with a harmonic mean of 22.5."]}, "run_times": {"this_property": ["r²SCAN single point with band energies, 5 runs (7 atoms, 288 k-points): from 10 s (bands at 134 k-points) to 18 s (bands at 1,016 k-points) on 16 vCPUs (AMD EPYC), summing to 67 s.", "BoltzTraP2, band interpolation and Boltzmann transport, 3 runs (7 atoms, 5 bands): from 3 s (134 irreducible k-points) to 7 s (1,016 irreducible k-points) on 4 vCPUs (AMD EPYC), summing to 14 s.", "Together these used 19 vCPU-minutes."]}}